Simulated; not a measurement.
{"formula": "Gd4ReBr4", "space_group": "P4/ncc", "property": "magnetic ground state among collinear orders", "method": {"name": "r²SCAN+rVV10", "program": "dft", "known_error": "On compounds whose moments are Gd's in our tests, it told rightly whether a magnet has a net moment or is an antiferromagnet in 74 of 88, and gave a net moment to 14 of the 68 antiferromagnets. Its competing phases and elements may have used any of our builds. Put on one zero, their energies agreed within 0.13 meV per atom in nine of ten, but about one magnetic run in fifty ended in another state."}, "notes": ["The moments are spins alone, and a site's is that within a sphere whose radius is about 0.4 of its atom's shortest bond. That holds only a third to three quarters of a 4d or 5d ion's spin.", "The values with spin–orbit coupling rest on a further run, with no atom moved and the spins started along c. All the others leave it out.", "The ground state's band edges weren't searched for again with spin–orbit coupling, so its gap with that may be too wide. The ground state's two gaps alone don't show whether spin–orbit coupling has inverted the bands.", "Without a U, the gap in r²SCAN+rVV10 of a compound with moments on an open d shell can be several times too narrow.", "The magnetic orders were compared without spin–orbit coupling, which is strong on Re, and can change which is lowest."], "caution": "Some of these results are doubtful; see the notes after them.", "values": {"magnetic_order": "ferrimagnetic", "kind_of_order_is_decided_in_this_method": false, "net_moment_μB_per_formula_unit": 29.0, "magnetisation_T": 1.28, "site_moments_μB": {"Gd": 7.13, "Re": -0.64}, "with_spin_orbit": {"sizes_of_spin_moments_μB": {"Gd": 7.1, "Re": 0.64}, "net_spin_moment_μB_per_formula_unit": 28.9}, "without_it_on_the_same_k_points": {"sizes_of_spin_moments_μB": {"Gd": 7.13, "Re": 0.64}, "net_spin_moment_μB_per_formula_unit": 29.0}, "list_of_orders": [{"order": "the ground state's order (spins opposed in none of the Gd–Gd pairs at 3.43 Å, none at 3.63 Å, none at 4.79 Å and all of the Gd–Re pairs at 2.89 Å)", "energy_meV_per_magnetic_atom": 0}, {"order": "spins opposed in none of the Gd–Gd pairs at 3.43 Å, none at 3.63 Å, all at 4.79 Å and all of the Gd–Re pairs at 2.89 Å", "energy_meV_per_magnetic_atom": 0.2}, {"order": "spins opposed in half of the Gd–Gd pairs at 3.43 Å, none at 3.63 Å, half at 4.79 Å and all of the Gd–Re pairs at 2.89 Å (0.6 μB on only half of the Re)", "energy_meV_per_magnetic_atom": 6.0}]}, "structure": {"origin_choice": 2, "cell": {"a": 12.645, "c": 6.597}, "sites": [["Gd", "16g", 0.0743, 0.674, 0.0103], ["Re", "4a", 0.75, 0.25, 0.25], ["Br", "16g", 0.0541, 0.1373, 0.0915]], "relaxed_in": "r²SCAN+rVV10", "starting_structure": "a calculated one from the Open Quantum Materials Database"}, "ground_state": {"method": "r²SCAN+rVV10", "program": "dft", "energy_above_hull_meV_per_atom": 0}, "notes_on_the_results": {"notes": ["By their coarse meshes of k-points, the list's energies can be several meV off.", "The magnetic order is undecided, since the lowest states are too close to rank with confidence. One of them has opposed spins and no net moment, and the values are for another. Spins are opposed in all of the Gd–Re pairs at 2.89 Å and in all at 2.97 Å.", "This is the lowest state found from 80 collinear starts. The list's distances and energies, per Gd or Re atom, are from rougher runs with fewer k-points, on the structure relaxed from parallel spins. Some spins of a parallel start turned over by themselves, so there is no relaxed parallel state to compare with. The list leaves out further states, from +8.2 up."]}}